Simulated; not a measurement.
{"formula": "FeInUS3", "space_group": "Cmcm", "property": "electric field gradients and quadrupole couplings", "method": {"name": "r²SCAN", "program": "dft", "known_error": "In our tests on 74 crystals, none a known magnet or with a U, 83 quadrupole couplings lay typically 10% from the measured ones, but small ones can be far off, and in four salts with nearly degenerate d orbitals Fe's Mössbauer splittings were mostly 1.6 to 3 times too large."}, "notes": ["The gradients are for atoms at rest. Vzz is the tensor's principal value of largest size. A coupling is the size of eQVzz/h, for the isotope's tabulated quadrupole moment Q (Stone, IAEA, INDC(NDS)-0833, 2021). A site's number counts its element's sites in the structure's order.", "Spin–orbit coupling is left out, which can move the gradients at and beside In and U. In our tests it moved some heavy elements' by next to nothing, and Bi's in Bi₂Se₃ by over half.", "The gradients are those of the magnetic state, whose order, uneven filling of the orbitals or slight distortion can give a site a gradient or an asymmetry that the structure's symmetry forbids. Where it makes a site's atoms differ, the largest is given. An NQR line leaves out the hyperfine field of that order, which would split it.", "The remaining notes are on the crystal's structure and ground state.", "A partly filled 5f shell has several states in r²SCAN, and a calculation can end in one that is up to 0.1 eV per atom above the lowest, with another gap and another ranking of the magnetic orders. In our tests, r²SCAN's volumes for metals with moments on uranium ran from 4% too small to 7% too large.", "DFT can miss strong correlation in the 5f bands of uranium, so the real states at the Fermi level may be quite different.", "Without a U, r²SCAN can turn an insulating sulfide or selenide with moments into a metal, as r²SCAN did GaV₄S₈ in our tests, though most such metals had no gap in HSE06 either.", "r²SCAN can give a metal moments that are too large, or that the real one lacks, and can choose the wrong order.", "r²SCAN puts the magnetic metals Cr, Fe and Co too low in energy beside many of their compounds, so this crystal's energy above the hull may be too high."], "caution": "Some of these results are doubtful; see the notes after them.", "structure": {"cell": {"a": 3.852, "b": 14.446, "c": 10.347}, "sites": [["Fe", "4c", 0, 0.468, 0.25], ["In", "4c", 0, 0.7552, 0.25], ["U", "4a", 0, 0, 0], ["S", "4c", 0, 0.0619, 0.25], ["S", "8f", 0, 0.3751, 0.0692]], "relaxed_in": "r²SCAN", "starting_structure": "a calculated one from the Alexandria database"}, "values": {"sites": {"Fe": {"Vzz_1e21_V_per_m2": -5.05, "asymmetry": 0.83}, "In": {"Vzz_1e21_V_per_m2": 2.09, "asymmetry": 0.63, "Vzz_axis": "along c", "isotope": "115In", "quadrupole_coupling_size_MHz": 38.9, "highest_NQR_line_MHz": 6.27}, "U": {"Vzz_1e21_V_per_m2": null}, "S1": {"Vzz_1e21_V_per_m2": -3.9, "asymmetry": 0.76, "isotope": "33S", "quadrupole_coupling_size_MHz": 6.55, "highest_NQR_line_MHz": 3.58}, "S2": {"Vzz_1e21_V_per_m2": 2.78, "asymmetry": 0.65, "isotope": "33S", "quadrupole_coupling_size_MHz": 4.66, "highest_NQR_line_MHz": 2.49}}}, "ground_state": {"method": "r²SCAN", "program": "dft", "energy_above_hull_meV_per_atom": 93, "magnetic_order": "ferrimagnetic", "kind_of_order_is_decided_in_this_method": false}, "notes_on_the_results": {"notes": ["In 10²¹ V/m², Vzz comes out as +19.9 (asymmetry 0.50) at U. That isn't given as a value, since the f shell may be partly filled, and this calculation can't be relied on for which of its orbitals are filled.", "By Löwdin's projections, In's p orbital along the axis of Vzz holds 0.26 electrons, and the two across it 0.32 each on average. These counts move charge from anions to cations, so they compare only between sites with like neighbours, and to about 0.03 electron. In our tests an imbalance of under 0.2 electron followed the gradient poorly.", "At Fe, S1 and S2, a coarser mesh of k-points may change the gradient by up to a quarter, or by 0.04 × 10²¹ V/m² where it is small.", "Where the asymmetry is near 1, Vzz's sign and axis say little.", "The remaining notes are on the crystal's structure and ground state.", "The ground state's moments on uranium are the spins alone, without the orbital moments that spin–orbit coupling brings. The real moments on uranium, and their order, may be quite different, and in many such metals they vanish.", "The magnetic order is undecided, since the lowest states are too close to rank with confidence.", "Its orders lie further apart than couplings of spins could put them, mostly by their fillings of the 5f orbitals, so the order is in doubt."]}, "run_times": {"this_property": ["r²SCAN single point with electric field gradients, 2 runs (12 atoms, spin-polarised): 89 s (320 k-points) and 2.2 min (648 k-points) on 16 vCPUs (Intel Xeon).", "r²SCAN single point (12 atoms, 320 k-points, spin-polarised): 94 s on 16 vCPUs (Intel Xeon).", "Together these used 84 vCPU-minutes."]}}